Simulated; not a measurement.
{"formula": "BiScV2O8", "space_group": "P-3m1", "property": "Bader charges", "method": {"name": "r²SCAN, with Bader's analysis of the density", "program": "our DFT code", "known_error": "In our tests on over 100 crystals, our DFT code's and VASP's mean charges of an element differed by 0.01 e in the median, and by about 0.3 e at most, in perchlorates, where our DFT code's match a calculation with all the electrons."}, "notes": ["Sites are numbered by element in the order of the structure's list, and are given only where an element's atoms differ by 0.05 e or more.", "A Bader charge is not an oxidation state: in a salt it's usually smaller, and in an alloy it also counts how the atoms share the space.", "Our own script averages the atoms' charges, and gives any maximum of the density on a bond between two like atoms of a non-metal or metalloid to those atoms.", "The values leave out spin–orbit coupling.", "The remaining notes are on the crystal's structure and ground state.", "With spin–orbit coupling a gap in r²SCAN is usually too narrow, so it needn't be nearer the real one than the gap without."], "values": {"mean_charges_e": {"Bi": 2.09, "Sc": 2.17, "V": 2.27, "O": -1.1}, "charges_of_unlike_sites_e": {"O1": -0.92, "O2": -1.16}, "mean_basin_volumes_Å3": {"Bi": 17.6, "Sc": 8.6, "V": 7.6, "O": 16.4}}, "structure": {"cell": {"a": 5.624, "c": 6.443}, "sites": [["Bi", "1a", 0, 0, 0], ["Sc", "1b", 0, 0, 0.5], ["V", "2d", "1/3", "2/3", 0.2072], ["O", "2d", "1/3", "2/3", 0.9558], ["O", "6i", 0.1615, 0.8385, 0.2845]], "relaxed_in": "r²SCAN", "starting_structure": "a calculated one from the Alexandria database"}, "ground_state": {"method": "r²SCAN", "program": "our DFT code", "energy_above_hull_meV_per_atom": 84, "magnetic_order": "none"}, "notes_on_the_results": {"notes": ["The basins leave out 2% of the cell, where the density is under 0.001 electrons per bohr³.", "The remaining notes are on the crystal's structure and ground state.", "Without spin–orbit coupling, a wide gap in r²SCAN of an oxide of Bi is typically within about 10% of the measured edge of absorption."]}, "run_times": {"this_property": ["Our DFT code, r²SCAN single point with Bader charges (12 atoms, 288 k-points): 16 s on 4 vCPUs (AMD EPYC)."]}}